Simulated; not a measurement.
{"formula": "C12H10Br2FeN2O6", "space_group": "P2_1/c", "property": "effective masses", "method": {"name": "r²SCAN+rVV10 without spin–orbit coupling or phonons, as the bare bands' conductivity masses, averaged over each edge's carriers at 300 K", "program": "The DFT code and BoltzTraP2 26.3.1"}, "notes": ["The layers lie in the bc plane.", "A carrier's mass is the harmonic mean over directions.", "The distance to the next band is the least at one k-point, among the states within 0.1 eV of the edge.", "A density-of-states mass is that of one band with both spins which would hold as many carriers.", "The moments are held in their order, which a real crystal may have lost at 300 K. Another order, even of nearly the same energy, can halve or double a heavy mass.", "Values are capped at 50 mₑ. A heavier mass is only rough, and the interpolation's noise can make it far too light.", "Coordinates of k are in the reciprocal axes of the conventional cell.", "The remaining notes are on the crystal's structure and ground state.", "Without a U, the gap in r²SCAN+rVV10 of a compound with moments on an open d shell can be several times too narrow.", "r²SCAN+rVV10 can choose the wrong magnetic order, or give one to a crystal that really has none."], "caution": "Some of these results are doubtful; see the notes after them.", "values": {"electron_mass_mₑ": 7.2, "electron_masses_by_direction_mₑ": {"at 18° from c": 5.2, "along b": 6.7, "at 18° from the normal to the bc plane": 13}, "electron_mass_within_layers_mₑ": 6.1, "electron_density_of_states_mass_mₑ": 4.7, "effective_density_of_conduction_states_at_300_K_per_cm3": 2.5e+20, "conduction_bottom_at": "near k = (0.39, 0, −0.12)", "distance_to_the_next_conduction_band_of_its_spin_eV": 0.0, "distance_to_the_conduction_bottom_of_the_other_spin_eV": 0.08, "hole_mass_mₑ": "over 50", "hole_masses_by_direction_mₑ": {"along c": 30, "along b": "over 50", "normal to the bc plane": "over 50"}, "hole_mass_within_layers_mₑ": 40, "hole_density_of_states_mass_mₑ": 13, "effective_density_of_valence_states_at_300_K_per_cm3": 1.1e+21, "valence_top_at": "near k = (0.39, 0, −0.12)", "distance_to_the_next_valence_band_of_its_spin_eV": 0.0, "distance_to_the_valence_top_of_the_other_spin_eV": 1.34}, "structure": {"cell": {"a": 10.179, "b": 9.935, "c": 6.927, "beta": 96.14}, "sites": [["N", "4e", 0.1485, 0.1502, 0.9843], ["H", "4e", 0.0139, 0.2068, 0.3736], ["H", "4e", 0.1611, 0.7296, 0.4607], ["H", "4e", 0.1687, 0.6243, 0.2877], ["H", "4e", 0.2994, 0.0204, 0.0851], ["H", "4e", 0.3947, 0.057, 0.6017], ["Fe", "2a", 0, 0, 0], ["C", "4e", 0.1138, 0.2227, 0.4398], ["C", "4e", 0.1533, 0.5262, 0.9328], ["C", "4e", 0.1989, 0.1146, 0.4796], ["C", "4e", 0.2735, 0.125, 0.0575], ["C", "4e", 0.3268, 0.1393, 0.5655], ["C", "4e", 0.3642, 0.2278, 0.0976], ["O", "4e", 0.0696, 0.5459, 0.7881], ["O", "4e", 0.1407, 0.6355, 0.4178], ["O", "4e", 0.2016, 0.6186, 0.0438], ["Br", "4e", 0.4623, 0.6838, 0.2976]], "relaxed_in": "r²SCAN+rVV10", "starting_structure": "a measured one from the Crystallography Open Database"}, "ground_state": {"method": "r²SCAN+rVV10", "program": "dft", "energy_above_hull_meV_per_atom": 238, "magnetic_order": "ferromagnetic", "kind_of_order_is_decided_in_this_method": false}, "notes_on_the_results": {"notes": ["Holes, whose edge lies at a point near k = (0.39, 0, −0.12): 29.8 mₑ along c, 62 along b and 520 normal to the bc plane, with a harmonic mean of 58. Within the layers the mass runs from 29.8 mₑ along c to 62 along b, with a harmonic mean of 40.2, or 37.3 with the heavier counted as 50. Their density-of-states mass, that of one band with both spins which would hold as many carriers as all their valleys do, is 12.6 mₑ. Two bands of one spin meet at the edge, to within 5 meV. The other spin's edge lies about 1.34 eV lower.", "HSE06 puts the conduction bottom at zone-boundary point k = (0.5, 0, 0), so the electrons' masses may differ from these.", "HSE06 puts the valence top at zone-boundary point k = (0.5, 0, 0), so the holes' masses may differ from these.", "The gap of these bands, 0.90 eV, is well under HSE06's, 2.25, but HSE06 can overstate the gaps of such compounds, so either may be the nearer.", "The remaining notes are on the crystal's structure and ground state.", "Its volume ends 5% smaller than in the measured structure from which it began. The calculation leaves out thermal and zero-point expansion.", "The magnetic order is undecided, since the lowest states are too close to rank with confidence."], "on_the_method": {"known_error": "We have no test on magnets or on bands as narrow as its electrons' and holes', whose masses depend strongly on the functional, and whose real carriers often hop as small polarons."}}, "run_times": {"this_property": ["r²SCAN+rVV10 single point with band energies, 6 runs (66 atoms, 60 k-points, spin-polarised): from 42 s (bands at 1 k-point) to 3.8 min (bands at 320 k-points) on 16 vCPUs (AMD EPYC), summing to 13 min.", "BoltzTraP2, band interpolation and Boltzmann transport (66 atoms, 13 bands, 361 irreducible k-points): 6 s on 4 vCPUs (AMD EPYC).", "Together these used 3.4 vCPU-hours."]}}